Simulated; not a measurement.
{"formula": "Ba2BeSb2", "space_group": "Ibam", "property": "spin–orbit splittings at the band edges", "method": {"name": "r²SCAN with spin–orbit coupling", "program": "dft", "known_error": "In our tests on 11 semiconductors with no atom heavier than tellurium, r²SCAN's split-off energies were typically 5% under the measured ones (in Carrier and Wei, arXiv:cond-mat/0403409), while its gaps are usually too narrow, and its spin splittings have had only one test against measurement (Sakano et al., arXiv:1205.3005)."}, "notes": ["The bands, and so the gap, were made self-consistent with spin–orbit coupling, with no atom moved.", "The crystal has an inversion, which with time reversal keeps every level twofold, so no band's spins are split.", "Coordinates of k are in the reciprocal axes of the conventional cell.", "The remaining notes are on the crystal's structure and ground state.", "Without spin–orbit coupling, a narrow gap in r²SCAN+rVV10 of a compound of Sb, Te, Hg or Tl can be too wide as well as too narrow.", "With spin–orbit coupling a gap in r²SCAN+rVV10 is usually too narrow, so it needn't be nearer the real one than the gap without."], "structure": {"cell": {"a": 7.118, "b": 13.997, "c": 6.774}, "sites": [["Ba", "8j", 0.2008, 0.3628, 0], ["Be", "4a", 0, 0, 0.25], ["Sb", "8j", 0.1916, 0.1042, 0]], "relaxed_in": "r²SCAN+rVV10", "starting_structure": "a calculated one, made by putting other elements into a structure from the Materials Project or the Crystallography Open Database and relaxing it with the learned potential PET-OMat"}, "values": {"r²SCAN_gap_without_the_coupling_eV": 0.69, "r²SCAN_gap_with_the_coupling_eV": 0.53, "valence_top_at": "near k = (0.01, 0, 0.11)", "conduction_bottom_at": "zone-boundary point k = (0, 1, 0)", "valence_spin_splitting_meV": 0, "valence_spin_splitting_coefficient_α_eV_Å": 0, "conduction_spin_splitting_meV": 0, "conduction_spin_splitting_coefficient_α_eV_Å": 0}, "ground_state": {"method": "r²SCAN+rVV10", "program": "dft", "energy_above_hull_meV_per_atom": 20, "magnetic_order": "none"}, "notes_on_the_results": {"notes": ["Without the coupling, neither edge is a threefold level that lies clear of the other bands, so no split-off energy is given."]}, "run_times": {"this_property": ["r²SCAN single point, 2 runs (10 atoms): 11 s (32 k-points) and 21 s (128 k-points) on 4 vCPUs (Intel Xeon).", "r²SCAN single point with band energies (10 atoms, 75 k-points, bands at 80 k-points): 8 s on 16 vCPUs (Intel Xeon).", "r²SCAN single point with band energies (10 atoms, 75 k-points, bands at 27 k-points): 22 s on 4 vCPUs (Intel Xeon).", "r²SCAN+SOC single point with band energies (10 atoms, 48 k-points, with a search for the band edges over many further k-points): 16 s on 16 vCPUs (Intel Xeon).", "Together these used 10 vCPU-minutes."]}}